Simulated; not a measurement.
{"formula": "LaS", "space_group": "Fm-3m", "property": "surface energy and work function", "of": {"face": "(1 1 1)", "terminations": ["S, with La at 1.69 Å beneath it as cut", "La, with S at 1.69 Å beneath it as cut"]}, "method": {"name": "r²SCAN+rVV10 on a slab", "program": "dft", "known_error": "In our r²SCAN tests, work functions were 0.2 eV too low on average and up to 0.7 (37 faces of 16 crystals), and five elements' mean surface energies within 21% of measurement; compounds' are untested."}, "notes": ["The surface stress is rough: in our test on one face of a metal, it went from 0.8 to 1.9 N/m with the mesh and the thickness.", "The cut breaks 20.1 La–S (2.93 Å) bonds per nm², for the two new faces together.", "The slab's two sides differ, so its energy and stress are their means, and any pair of numbers is in the order of the terminations.", "The slab is bare and stoichiometric. A learned potential (PET-OMat) chose its cut and starting positions, from which r²SCAN+rVV10 relaxed it, with its middle held. A reconstruction may have been missed, and no other thickness was tried."], "values": {"mean_surface_energy_J_per_m2": 1.53, "work_function_eV": [5.27, 3.47], "mean_tensile_surface_stress_averaged_over_directions_N_per_m": -0.3, "outer_atoms_move_out_from_slab_middle_A": [{"S": -0.1}, {"La": -0.09}]}, "measured": ["Measured on LaS (phase not stated): work function 4.15 eV (1700 K, thermionic emission).", "Measured on LaS (phase not stated): work function 3.73 eV (1500 K, thermionic emission)."], "structure": {"cell": {"a": 5.866}, "sites": [["La", "4a", 0, 0, 0], ["S", "4b", 0.5, 0.5, 0.5]], "relaxed_in": "r²SCAN+rVV10", "starting_structure": "a measured one from the Crystallography Open Database", "slab": {"atoms": 10, "thickness_A": 16.9, "surface_cell": {"a": 4.15, "b": 4.15, "gamma": 120.0}}}, "ground_state": {"method": "r²SCAN+rVV10", "program": "dft", "energy_above_hull_meV_per_atom": 0, "magnetic_order": "none"}, "notes_on_the_results": {"notes": ["Another cut of this face gives 1.59 J/m²."]}, "run_times": {"this_property": ["The learned potential PET-OMat, first guess at the structure, which DFT may not use (2 atoms): 11 s on 4 vCPUs (AMD EPYC).", "The learned potential PET-OMat, screening and relaxations of candidate slabs, 3 runs (at most 112 atoms): from 21 s (1 face) to 33 s (7 faces) on 16 vCPUs, summing to 77 s.", "r²SCAN+rVV10 relaxation in a fixed cell, 5 runs (cell with vacuum): from 9 s (10 atoms, 81 k-points, 4 steps) to 36 s (32 atoms, 35 k-points, 5 steps) on 16 vCPUs (AMD EPYC), summing to 1.9 min.", "r²SCAN+rVV10 single point, 6 runs: from 17 s (2 atoms, 4,508 k-points) to 47 s (4 atoms, 2,240 k-points) on 4 vCPUs (AMD EPYC), summing to 3.1 min.", "r²SCAN+rVV10 single point, 4 runs (cell with vacuum): from 15 s (10 atoms, 196 k-points) to 40 s (20 atoms, 112 k-points) on 16 vCPUs (AMD EPYC), summing to 1.9 min.", "Together these used 94 vCPU-minutes.", "These runs were for 5 cuts of its faces together."]}}